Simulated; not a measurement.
{"formula": "Ag3BO3", "space_group": "R-3c", "property": "band gap under pressure", "method": {"name": "r²SCAN, from cells of slightly less and more volume with the shape and atoms relaxed, at 0 K", "program": "dft", "known_error": "In our tests of r²SCAN on nine mostly stiff crystals without moments, the gap's dE/d ln V was on average 1.0 eV from the measured one and its dE/dP 7 meV per GPa, though a soft crystal's error per GPa can be many times that."}, "notes": ["The remaining notes are on the crystal's structure and ground state.", "r²SCAN puts Cu's and Ag's filled d levels too high, so such a compound's gap is typically 0.8 to 1.5 eV too narrow, and can close."], "caution": "Some of these results are doubtful; see the notes after them.", "structure": {"cell": {"a": 9.93, "c": 13.399}, "sites": [["Ag", "36f", 0.0025, 0.4945, 0.1232], ["B", "12c", 0, 0, 0.1252], ["O", "36f", 0.0093, 0.143, 0.1247]], "relaxed_in": "r²SCAN", "starting_structure": "a measured one from the Crystallography Open Database"}, "values": {"gap_slope_with_pressure_meV_per_GPa": null, "gap_slope_with_log_volume_eV": null, "least_direct_gap_slope_with_log_volume_eV": null, "hydrostatic_bulk_modulus_GPa": 55.0}, "ground_state": {"method": "r²SCAN", "program": "dft", "energy_above_hull_meV_per_atom": 0, "band_gap_eV": 1.19, "magnetic_order": "none"}, "notes_on_the_results": {"notes": ["With 2% less and more volume (steps of 0.02 in ln V), and the shape and atoms relaxed, the pressure changes by +1.17 and −1.03 GPa, which is a bulk modulus of 55.0 GPa. Each 1% of volume changes a by −0.27% and c by 1.54%.", "The r²SCAN gap changes by −73 meV when squeezed and by +61 meV when stretched. Those make no single slope. The squeezed side alone gives a dE/d ln V of 3.66 eV and the stretched side 3.06, and neither counts as a result.", "The least direct gap changes by −10 meV when squeezed and by −4 meV when stretched. Those make no single slope. The squeezed side alone gives a dE/d ln V of 0.50 eV and the stretched side −0.22, and neither counts as a result."]}, "run_times": {"this_property": ["r²SCAN relaxation in a fixed cell, 5 runs (28 atoms, 108 k-points): from 15 s (3 steps) to 23 s (4 steps) on 16 vCPUs (AMD EPYC), summing to 98 s.", "r²SCAN single point with band energies, 3 runs (28 atoms, 32 k-points): from 8 s (bands at 25 k-points) to 10 s (bands at 24 k-points) on 16 vCPUs (AMD EPYC), summing to 27 s.", "Together these used 33 vCPU-minutes."]}}